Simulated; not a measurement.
{"property": "formation energy and charge levels of a defect in a 2D semiconductor or insulator", "host": "monolayer phosphorene (black phosphorus)", "formula": "P", "defect": "C on a site of P beside a vacancy on a site of P in the same plane of atoms", "symbol": "C_P–v_P", "series": ["Atoms on a site of P, beside a vacancy on a site of P in the same plane of atoms, in monolayer phosphorene, with what is put in changing", "Monolayers with C on the site of an atom beside a vacancy on the site of an atom in the same plane of atoms, with the host changing"], "method": "Plane-wave PAW DFT in our DFT code, on a free-standing monolayer that repeats only in its plane, with no symmetry and no vibrations. r²SCAN+rVV10 made 89 rough relaxations in a cell of 48 sites at one k-point, from different sites, remade bonds, random moves and net spins, and from the lowest neutral shapes among 120 relaxations in a learned potential. The search had no starts from the learned potential PET-MAD. In 3,051 other cases its starts gave a neutral form over 0.1 eV (4% of a typical gap) below the other first starts' in 1.0%, and such a form of another defect in 2.4%. That test covered only neutral states. r²SCAN+rVV10 relaxed the lowest few at each charge in the main cell of 144 sites at Γ, and HSE06, which has no dispersion here, relaxed the lowest few of those, and each charge's shape at the next. r²SCAN+rVV10 also tried HSE06's lowest. rev-vdW-DF2 relaxed only r²SCAN+rVV10's lowest, or failing that HSE06's. Each of these three functionals has its own lattice, which is held. Forces were brought under 0.025 eV/Å. The charges from −2 to +2 were tried. The screened hybrid is a single point on HSE06's structure. It is r²SCAN with a share of exact exchange that follows the sheet's calculated screening, from 7% at short range to 100% at long range. Spin–orbit coupling is only in the values that name it, which are single points with any moment along the normal. Each listed charge's lowest state in the main cell was tested by our DFT code's search for lower electronic states. A charged cell is corrected to a lone defect by our own form of the dielectric-slab correction (after Komsa and others, Phys. Rev. X 4, 031044), with r²SCAN+rVV10's static polarisabilities and the far atoms' potentials.", "lab_check_and_known_error": "This kind missed its lab check for levels, sites and ionisation energies, and passed it for the type of doping. The levels were measured by tunnelling in Mo and W dichalcogenides on substrates, while these sheets are free, and are themselves uncertain by 0.1 to 0.35 eV. With spin–orbit shifts added, HSE06's one-electron levels missed 21 measured depths by 0.30 eV on average (14% of the gap, against a mark of 10%), mostly by being shallower, and ordered 87% of clearly different pairs rightly. Its charge transition levels missed 12 by 0.29 eV (15%), the screened hybrid's by 0.27 (14%), and both ordered only 55% rightly. HSE06 had the measured type of doping in 24 of 26 cases, and the site, shape or spin in 10 of 14, some of them measured on thicker crystals, and two hosts' ionisation energies missed by 3% on average. Before doubtful measurements were set aside those were 25 of 29, 10 of 15 and, for three hosts, 6%. No formation energy was checked against a measurement. In r²SCAN+rVV10, and mostly in Mo and W dichalcogenides, a cell about twice as large moved formation energies and levels by 0.02 eV on average (under 1% of the mean energy or gap), though a shallow carrier's can move by 0.2. In that functional VASP repeated 49 formation energies to 0.02 eV on average (0.7% of their mean size), and 99 levels to under 0.01 eV (0.3% of the gap). In 59 cases from across this kind, a search with three times the starts found an HSE06 state that was over 0.1 eV lower (4% of a typical gap) at 10 of 195 charges, by up to 0.85 eV, though at none in a Mo or W dichalcogenide.", "definitions": "A defect counts as named while its guests stay near their sites and no other atom leaves its own by most of a bond. Other defects of the same atoms, such as swaps, weren't searched in full. Charge transition levels are thermodynamic, between the lowest shapes and spins found at each charge, and include the weakly screened energy of charging a sheet in vacuum. Of the band gaps, only the screened hybrid's and G₀W₀'s have that energy too, so a level just beyond another method's edge (a negative depth) can be inside a free sheet's gap. The screened hybrid's depths can be a few tenths of an eV too large, as its gap is mostly wider than G₀W₀'s and lacks spin–orbit coupling. A substrate or a dielectric would narrow the gap, and make donors and acceptors shallower. A carrier spreads over the cell if its mean weight on the outer half of the atoms is over 60% of that on all. A charge that is only such a carrier isn't counted, and a method that doesn't hold a charge has no value for its levels. A defect that is positive at mid-gap acts as a donor, and one that is negative as an acceptor, while a neutral one may still be a deep trap. There two charges are given where a level lies within 0.1 eV, and a neutral defect's spread carrier counts as given up. The screening length is 2π times the in-plane polarisability. One-electron levels are Kohn–Sham eigenvalues above that method's valence band, aligned by the far atoms with no charge correction. They're among the ten bands on either side of the last filled one, less those that spread over the cell. Without spin or spin–orbit coupling each holds two electrons. HSE06's solid reservoirs have r²SCAN+rVV10's cells, which are scaled to its own minimum unless they hold layers, chains or molecules. In a limit that is rich in one of the host's elements, the monolayer sets the other's, and no further compound is considered. A method in which the monolayer is unstable against its elements has no such limits. Heights count from the bent sheet, and nearest atoms are in Å from the defect's middle, with z along the normal. Moments are Hirshfeld's. A small v is a vacancy.", "notes": ["In HSE06 and r²SCAN+rVV10 neutral C_P–v_P is metastable, since the same atoms are lower as another defect, which is described at the end. No barrier between them was calculated, and no other neutral value is of that form.", "At the charge +2, r²SCAN+rVV10 didn't hold a further hole at the defect.", "At the charge +1, r²SCAN+rVV10 didn't hold a further hole at the defect.", "In r²SCAN+rVV10 the level to the charge -2 lies well inside the conduction band, and isn't listed."], "host_values": {"lattice_constants_Å": {"HSE06": [3.284, 4.583], "r²SCAN+rVV10": [3.288, 4.587], "rev-vdW-DF2": [3.309, 4.541]}, "bonds_in_HSE06_Å": {"P–P": [2.2, 2.23]}, "band_gap_eV": {"HSE06": 1.6, "screened hybrid": 2.15, "r²SCAN+rVV10": 1.03, "rev-vdW-DF2": 0.78, "r²SCAN+rVV10 with spin–orbit coupling": 1.03, "G₀W₀ from r²SCAN, on HSE06's structure": 2.18}, "valence_band_from_the_vacuum_eV": {"HSE06": -5.46, "screened hybrid": -5.76, "r²SCAN+rVV10": -5.2, "rev-vdW-DF2": -5.16, "r²SCAN+rVV10 with spin–orbit coupling": -5.2}, "static_screening_length_in_r²SCAN+rVV10_Å": 32.4}, "formation_energy_when_neutral_eV": {"caution": "Some of these results are doubtful; see the notes after them.", "from graphite and black P": {"HSE06": 3.38, "r²SCAN+rVV10": 3.3, "rev-vdW-DF2": 2.99}, "with P from the monolayer itself": {"HSE06": 3.4, "r²SCAN+rVV10": 3.48, "rev-vdW-DF2": 3.19}, "notes_on_the_results": {"caution": ["The defect overlaps its images, so this value depends on the cell's size. In r²SCAN+rVV10 it moves by +0.13 eV from Γ to the zone's boundary. At the charge 0 the same atoms were 0.3 eV lower as another defect, in HSE06, which isn't counted."]}}, "energy_to_part_it_into_its_two_neutral_defects_eV": {"HSE06": 0.46, "r²SCAN+rVV10": 0.28, "rev-vdW-DF2": 0.38}, "charge_with_the_Fermi_level_at_mid_gap": {"HSE06": "0", "screened hybrid": "0", "r²SCAN+rVV10": "0", "rev-vdW-DF2": "0"}, "charges_stable_within_the_gap": {"HSE06": [0, -1], "screened hybrid": [0, -1]}, "charge_transition_levels": [{"transition": "(0/-1)", "caution": "Some of these results are doubtful; see the notes after them.", "from_the_vacuum_eV": {"HSE06": -4.01, "screened hybrid": -4.11, "r²SCAN+rVV10": -4.12, "rev-vdW-DF2": -4.12, "r²SCAN+rVV10 with spin–orbit coupling": -4.12}, "above_the_valence_band_eV": {"HSE06": 1.45, "screened hybrid": 1.65, "r²SCAN+rVV10": 1.07, "rev-vdW-DF2": 1.03, "r²SCAN+rVV10 with spin–orbit coupling": 1.07}, "below_the_conduction_band_eV": {"HSE06": 0.15, "screened hybrid": 0.5, "r²SCAN+rVV10": -0.04, "rev-vdW-DF2": -0.25, "r²SCAN+rVV10 with spin–orbit coupling": -0.04}, "notes_on_the_results": {"caution": ["At the charge 0 the same atoms were 0.3 eV lower as another defect, in HSE06, which isn't counted."]}}], "agreement_of_the_methods": "HSE06, r²SCAN+rVV10 and rev-vdW-DF2 agree on the sign of the formation energy from the elements, and span 0.39 eV, or 12% of the largest. HSE06, screened hybrid, r²SCAN+rVV10 and rev-vdW-DF2 agree on its charge at mid-gap. From the vacuum, the 4 functionals' (0/-1) levels span 0.11 eV, or 7% of HSE06's gap.", "states": [{"charge": 0, "method": "HSE06", "net_spin_μB": 0, "structure": "One P lies 0.60 Å inwards and 0.80 Å sideways from a site of P, with 3 P at 2.26, 2.30 and 2.34 Å. One C lies 1.21 Å inwards and 1.03 Å sideways from a site of P, with 3 P at 1.68 and 1.82 (×2) Å. Around a taken site of P, P–P has closed from 3.50 to 2.96 Å. A site of P is empty. Of the host's atoms, these have drawn apart: P–P from 2.20 to 2.93 Å. The sheet bends by 0.5 Å across the cell.", "Bader_charges_e": ["P +0.02", "C -1.98"], "one_electron_levels_in_the_gap_eV": {"HSE06": ["1.26: empty, 83% on P, 17% on C"], "r²SCAN+rVV10 with spin–orbit coupling": ["0.74 (×2): empty"]}, "nearest_atoms": ["P 1.46 0.36 0.06", "C -2.22 -0.92 -0.28", "P -0.80 -0.64 -1.13", "P -2.90 0.52 0.61", "P -3.05 -2.47 -0.73", "P 3.45 1.37 0.42", "P 1.88 -1.14 -1.63", "P 0.63 1.95 -1.45", "P -4.87 -1.32 -1.13", "P -4.87 -0.43 0.89", "P -2.91 1.83 -1.25", "P -3.16 -3.46 1.25", "P 0.17 -2.56 -1.49", "P 5.03 -0.18 0.60", "P -1.18 3.19 -1.09", "P -1.24 4.12 0.95", "P 0.17 -3.22 0.69", "P 3.45 -3.25 0.81", "P 3.68 2.27 -1.59"]}, {"charge": -1, "method": "HSE06", "net_spin_μB": 1, "structure": "One P lies 0.74 Å inwards and 0.94 Å sideways from a site of P, with 4 P at 2.27, 2.30 and 2.51 (×2) Å. One C lies 1.24 Å inwards and 1.01 Å sideways from a site of P, with 3 P at 1.73 and 1.79 (×2) Å. Around a taken site of P, P–P has closed from 3.50 to 3.01 Å. A site of P is empty. Of the host's atoms, these have drawn apart: P–P from 2.20 to 2.90 Å. The sheet bends by 0.5 Å across the cell.", "largest_moments_μB": ["P 0.23", "C 0.22", "P 0.10", "P 0.06"], "Bader_charges_e": ["P +0.09", "C -2.02"], "one_electron_levels_in_the_gap_eV": {"HSE06": ["0.80: up, filled, 84% on P, 16% on C", "0.09: down, filled, 92% on P, 8% on C"], "r²SCAN+rVV10 with spin–orbit coupling": ["0.10: filled", "0.55: filled"]}, "charge_correction_eV": 0.62, "nearest_atoms": ["P 1.21 0.30 -0.12", "C -2.13 -0.91 -0.41", "P -0.74 -0.65 -1.40", "P -2.77 0.52 0.49", "P -2.99 -2.40 -0.91", "P 3.44 1.32 0.44", "P 1.93 -1.15 -1.72", "P 0.63 1.97 -1.59", "P -4.82 -1.28 -1.24", "P -4.76 -0.40 0.78", "P -2.88 1.87 -1.36", "P -3.10 -3.39 1.09", "P 0.25 -2.59 -1.59", "P 5.08 -0.14 0.62", "P -1.21 4.10 0.84", "P 0.23 -3.17 0.61", "P 3.51 -3.22 0.80", "P -1.16 3.23 -1.22"], "next_states_found": [{"higher_by_eV": {"HSE06": 0.17}, "net_spin_μB": 1, "structure": "One P lies 0.61 Å inwards and 1.31 Å sideways from a site of P, with 1 C at 1.75 Å and 2 P at 2.24 and 2.49 Å. From it, that site's other neighbours are 1 P at 2.97 Å. One C lies 0.99 Å inwards and 0.62 Å sideways from a site of P, with 3 P at 1.75 and 1.81 (×2) Å. A site of P is empty, and around it P–P is 4.02 Å, against 3.50 Å in the perfect sheet. The sheet bends by 0.3 Å across the cell."}]}], "lowest_neutral_shapes_of_the_search": [{"method": "r²SCAN+rVV10, roughly, in the small cell", "above_the_lowest_eV": 0.0, "net_spin_μB": 0, "structure": "One P lies 0.55 Å inwards and 0.83 Å sideways from a site of P, with 3 P at 2.26, 2.32 and 2.36 Å. One C lies 1.16 Å inwards and 1.05 Å sideways from a site of P, with 3 P at 1.68 and 1.83 (×2) Å. Around a taken site of P, P–P has closed from 3.51 to 2.96 Å. A site of P is empty. Of the host's atoms, these have drawn apart: P–P from 2.21 to 2.94 Å. The sheet bends by 0.3 Å across the cell."}, {"method": "r²SCAN+rVV10, roughly, in the small cell", "above_the_lowest_eV": 0.26, "net_spin_μB": 0, "structure": "One P lies 0.46 Å inwards and 0.75 Å sideways from a site of P, with 3 P at 2.23, 2.29 and 2.37 Å. One C lies 0.92 Å inwards and 0.91 Å sideways from a site of P, with 3 P at 1.74, 1.77 and 1.79 Å. A site of P is empty. The sheet bends by 0.2 Å across the cell."}, {"method": "r²SCAN+rVV10, roughly, in the small cell", "above_the_lowest_eV": 0.27, "net_spin_μB": 0, "structure": "One C lies 1.42 Å inwards and 0.87 Å sideways from a site of P, with 3 P at 1.72, 1.76 and 1.81 Å. A site of P is empty, and around it P–P is 2.33 Å, against 3.51 Å in the perfect sheet. The two sites are 2.20 Å apart, in one plane of atoms. Of the host's atoms, these have drawn together: P–P from 3.51 to 2.33 Å. The sheet bends by 0.2 Å across the cell."}], "the_same_neutral_atoms_as_another_defect": {"lower_by_eV": {"HSE06": 0.32, "r²SCAN+rVV10": 0.35}, "method": "HSE06", "net_spin_μB": 0, "structure": "One P lies 0.31 Å inwards and 0.90 Å sideways from a site of P, with 3 P at 2.25, 2.29 and 2.35 Å. One C lies 0.51 Å inwards and 0.63 Å sideways from a site of P, with 3 P at 1.68, 1.81 and 1.84 Å. A site of P is empty, and around it P–P is 3.04 Å, against 3.50 Å in the perfect sheet. Around a taken site of P, P–P has closed from 3.50 to 2.94 Å. The sheet bends by 0.3 Å across the cell."}, "run_times": ["r²SCAN+rVV10 single point in our DFT code (48 atoms): 12 s on 4 vCPUs (AMD EPYC).", "r²SCAN+rVV10 rough relaxations of the search, up to eight in turn, in our DFT code, 21 runs (47 atoms): 32 to 890 s each on 4 vCPUs (AMD EPYC 9755).", "relaxations with a learned potential, and not DFT (47 atoms): 5 s on one shared H100.", "r²SCAN+rVV10 single point in our DFT code, 4 runs (143 to 144 atoms): 32 to 178 s each on 16 vCPUs (AMD EPYC, AMD EPYC 9755).", "r²SCAN+rVV10 relaxation in our DFT code, 19 runs (143 atoms): 171 to 540 s each on 16 vCPUs (AMD EPYC 9755, Intel Xeon 6975P-C, Intel Xeon Platinum 8488C).", "HSE06 single point in our DFT code (144 atoms): 13 s on one H200.", "HSE06 relaxation in our DFT code, 6 runs (143 atoms): 14 to 47 s each on one H100.", "r²SCAN+rVV10 search for a lower electronic state in our DFT code, 3 runs (143 atoms): 258 to 368 s each on 16 vCPUs (AMD EPYC 9755, Intel Xeon 6975P-C).", "HSE06 search for a lower electronic state in our DFT code, 3 runs (143 atoms): 31 to 43 s each on one H100.", "screened hybrid single point in our DFT code (144 atoms): 35 s on one H200.", "screened hybrid single point with a search for a lower electronic state in our DFT code, 2 runs (143 atoms): 40 to 99 s each on one H100.", "rev-vdW-DF2 single point in our DFT code (144 atoms): 20 s on 16 vCPUs (AMD EPYC).", "rev-vdW-DF2 relaxation with a search for a lower electronic state in our DFT code, 2 runs (143 atoms): 194 to 382 s each on 16 vCPUs (AMD EPYC 9755).", "r²SCAN+rVV10 spin–orbit single point in our DFT code (144 atoms): 10 s on one H100.", "r²SCAN+rVV10 spin–orbit single point with a search for a lower electronic state in our DFT code, 2 runs (143 atoms): 14 to 43 s each on one H100."]}